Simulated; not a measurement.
{"formula": "Y8MgAg2", "space_group": "C2/m", "property": "Bader charges", "method": {"name": "r²SCAN, with Bader's analysis of the density", "program": "our DFT code", "known_error": "In our tests on over 100 crystals, our DFT code's and VASP's mean charges of an element differed by 0.01 e in the median, and by about 0.3 e at most, in perchlorates, where our DFT code's match a calculation with all the electrons."}, "notes": ["Sites are numbered by element in the order of the structure's list, and are given only where an element's atoms differ by 0.05 e or more.", "A Bader charge is not an oxidation state: in a salt it's usually smaller, and in an alloy it also counts how the atoms share the space.", "Our own script averages the atoms' charges, and gives any maximum of the density on a bond between two like atoms of a non-metal or metalloid to those atoms.", "Electrons between the atoms, as in an electride, count as an atom's unless the density has a maximum there."], "caution": "The crystal's structure or ground state is in some doubt; see the notes after the results.", "structure": {"cell": {"a": 17.938, "b": 5.276, "c": 7.129, "beta": 108.83}, "sites": [["Y", "4i", 0.0954, 0, 0.4699], ["Y", "4i", 0.1741, 0, 0.9785], ["Y", "4i", 0.3087, 0, 0.6947], ["Y", "4i", 0.4681, 0, 0.2231], ["Mg", "2a", 0, 0, 0], ["Ag", "4i", 0.3175, 0, 0.2975]], "relaxed_in": "r²SCAN", "starting_structure": "a calculated one from the Alexandria database"}, "values": {"mean_charges_e": {"Y": 0.98, "Mg": -2.25, "Ag": -2.8}, "charges_of_unlike_sites_e": {"Y1": 0.83, "Y2": 1.09, "Y3": 1.06, "Y4": 0.94}, "mean_basin_volumes_Å3": {"Y": 23.9, "Mg": 43.5, "Ag": 42.2}}, "ground_state": {"method": "r²SCAN", "program": "our DFT code", "energy_above_hull_meV_per_atom": 35, "magnetic_order": "ferromagnetic", "kind_of_order_is_decided_in_this_method": false}, "notes_on_the_results": {"notes": ["The remaining notes are on the crystal's structure and ground state.", "The crystal's relaxation moved far from the starting structure.", "The magnetic order is undecided, since the lowest states are too close to rank with confidence. DFT often gives a metal weak moments that the real one lacks, so this one's may not be real."]}, "run_times": {"this_property": ["Our DFT code, r²SCAN single point with Bader charges (11 atoms, 315 k-points, spin-polarised): 64 s on 16 vCPUs (AMD EPYC)."]}}